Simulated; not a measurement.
{"material": "amorphous Hf₀.₆Si₀.₄O₂ on GaAs", "family": "amorphous insulators on silicon, germanium and other cubic channels", "design": {"channel": "GaAs", "host": "Hf", "guest": "Si", "share": 0.4, "nitrogen": 0}, "what": "one periodic stack of amorphous Hf₀.₆Si₀.₄O₂ and GaAs(001), with two interfaces", "formula": "Ga48Hf27As40O102Si18", "method": "A stack is periodic, with two abrupt interfaces on GaAs(001), and has no native oxide, interlayer, hydrogen or fixed charge. Both of the channel's faces end in Ga. The insulator has just enough extra anions to take the electrons of the faces' cut bonds. The insulator was melted and quenched between the faces by the learned potential PET-MAD, with every mass set to 25 u, under restraints that keep the channel whole, its back bonds free of anions, the anions apart and the film unpolarised. Then r²SCAN relaxed it for up to about eight steps at one k-point, with the channel's inner planes held, and lined up the two sides by the potentials at their atoms. The insulator's edges are medians over 6 cells of the glass alone, which PET-MAD quenched and r²SCAN relaxed. They are from PBE0 with 1/ε∞ of exact exchange, in one snapshot of PET-MAD's zero-point and 300 K vibrations. The channel's edges are HSE06's at r²SCAN's lattice, with the valence edge raised as spin–orbit coupling raises r²SCAN's. The code is our DFT code, but for the channel's lattice and spin–orbit shift and the glass's ε∞, which are VASP's.", "check_against_measurements": {"summary": "This method failed its check, against internal photoemission from one group on 12 channels and photoemission from seven groups on silicon. Between channels, a change in the insulator's conduction edge over the channel's valence edge was 0.68 eV off (root mean square), where 0.5 was allowed and predicting no change gives 0.70. A change of insulator was 0.69 eV off for electrons, against 0.64, and 0.87 for holes, against 0.92. Without silica, both were about twice as far off as predicting no change. Against internal photoemission, the conduction edges of insulators other than silica lay 0.5 eV too low on silicon, on average, and 0.5 eV too high on germanium. Barriers for holes were 0.7 eV too high on average, and Al₂O₃'s and HfO₂'s on silicon 0.9 to 2.3 eV too high. Nine of the alloy channels weren't compared, SiGe among them. The channel's gap, which the barrier for electrons subtracts, is unchecked, as are the density, the permittivity and the bonds.", "properties": {}}, "caveats": ["The potential feels no long-range field, and it sets where the ions near the interface end up, and so the interface's dipole. Melting eight pairs again in r²SCAN moved their mean barriers by up to 0.7 eV, and the standard errors leave that out.", "A stack has a gap if r²SCAN gives it over 0.3 eV at its one k-point. The others are averaged in, and the mean is unsound if they are the majority.", "By our own rule, a cell is partly crystallised if its cations' strongest Bragg peak is over half a perfect crystal's. Glassy ones have 0.15 to 0.4 of it, and some lie between.", "The hybrid's gaps of these glasses can miss those of real films by about 2 eV either way. Silica's is 9.9 eV against a measured 8.9 (Afanas'ev and Stesmans, 2000)."], "this_stack": {"electron_barrier_ev": 2.724, "hole_barrier_ev": 3.421, "r2scan_gap_at_one_k_point_ev": 1.638}, "mean_of_all_stacks": {"electron_barrier_ev": 2.735, "hole_barrier_ev": 3.408, "percent_with_a_gap": 100.0}, "partly_crystallised": false, "strongest_bragg_peak_of_the_cations": 0.181, "mean_atom_of_the_channel_faces": {"bonds_to_insulator_anions": 1.938, "bonds_to_insulator_cations": 0.0, "bonds_along_the_face": 0.0, "share_with_under_four_bonds": 0.062}, "largest_force_left_ev_angstrom": 0.43, "quench_ps": 13.8, "structure_from_learned_potential": {"lattice_angstrom": [[11.336, 0.0, 0.0], [0.0, 11.336, 0.0], [0.0, 0.0, 32.515]], "sites_fractional": [["Ga", 0.9884, 0.9811, 0.43], ["Ga", 0.2698, 0.2548, 0.4347], ["Ga", 0.9572, 0.4459, 0.4342], ["Ga", 0.2589, 0.7293, 0.4376], ["Ga", 0.535, 0.039, 0.4377], ["Ga", 0.7444, 0.236, 0.4337], ["Ga", 0.4804, 0.4561, 0.4389], ["Ga", 0.7721, 0.7718, 0.4454], ["As", 0.1204, 0.3642, 0.3935], ["As", 0.3842, 0.1248, 0.391], ["As", 0.1417, 0.8719, 0.3933], ["As", 0.3815, 0.6107, 0.3939], ["As", 0.6277, 0.3729, 0.3926], ["As", 0.8755, 0.1194, 0.3902], ["As", 0.6311, 0.876, 0.398], ["As", 0.8694, 0.6198, 0.3986], ["Ga", 0.0006, 0.247, 0.3477], ["Ga", 0.2559, 0.0028, 0.3487], ["Ga", 0.0025, 0.7459, 0.3518], ["Ga", 0.2454, 0.4968, 0.3498], ["Ga", 0.5009, 0.2522, 0.3482], ["Ga", 0.7466, 0.9935, 0.3488], ["Ga", 0.5027, 0.7505, 0.3518], ["Ga", 0.7486, 0.5037, 0.3501], ["As", 0.125, 0.125, 0.3051], ["As", 0.375, 0.375, 0.3051], ["As", 0.125, 0.625, 0.3051], ["As", 0.375, 0.875, 0.3051], ["As", 0.625, 0.125, 0.3051], ["As", 0.875, 0.375, 0.3051], ["As", 0.625, 0.625, 0.3051], ["As", 0.875, 0.875, 0.3051], ["Ga", 0.0, 0.0, 0.2615], ["Ga", 0.25, 0.25, 0.2615], ["Ga", 0.0, 0.5, 0.2615], ["Ga", 0.25, 0.75, 0.2615], ["Ga", 0.5, 0.0, 0.2615], ["Ga", 0.75, 0.25, 0.2615], ["Ga", 0.5, 0.5, 0.2615], ["Ga", 0.75, 0.75, 0.2615], ["As", 0.125, 0.375, 0.2179], ["As", 0.375, 0.125, 0.2179], ["As", 0.125, 0.875, 0.2179], ["As", 0.375, 0.625, 0.2179], ["As", 0.625, 0.375, 0.2179], ["As", 0.875, 0.125, 0.2179], ["As", 0.625, 0.875, 0.2179], ["As", 0.875, 0.625, 0.2179], ["Ga", 0.0, 0.25, 0.1743], ["Ga", 0.25, 0.0, 0.1743], ["Ga", 0.0, 0.75, 0.1743], ["Ga", 0.25, 0.5, 0.1743], ["Ga", 0.5, 0.25, 0.1743], ["Ga", 0.75, 0.0, 0.1743], ["Ga", 0.5, 0.75, 0.1743], ["Ga", 0.75, 0.5, 0.1743], ["As", 0.125, 0.125, 0.1307], ["As", 0.375, 0.375, 0.1307], ["As", 0.125, 0.625, 0.1307], ["As", 0.375, 0.875, 0.1307], ["As", 0.625, 0.125, 0.1307], ["As", 0.875, 0.375, 0.1307], ["As", 0.625, 0.625, 0.1307], ["As", 0.875, 0.875, 0.1307], ["Ga", 0.0009, 0.0003, 0.0868], ["Ga", 0.2543, 0.2462, 0.0889], ["Ga", 0.9974, 0.5019, 0.0876], ["Ga", 0.2567, 0.7463, 0.0879], ["Ga", 0.4949, 0.01, 0.0866], ["Ga", 0.7435, 0.2562, 0.0846], ["Ga", 0.5026, 0.5036, 0.0854], ["Ga", 0.7509, 0.7517, 0.0864], ["As", 0.1304, 0.3754, 0.0482], ["As", 0.3686, 0.128, 0.0408], ["As", 0.1374, 0.8774, 0.0473], ["As", 0.3896, 0.64, 0.0415], ["As", 0.6216, 0.3845, 0.038], ["As", 0.8796, 0.1335, 0.0404], ["As", 0.6189, 0.8817, 0.0431], ["As", 0.8775, 0.6288, 0.0425], ["Ga", 0.0439, 0.2281, 0.0022], ["Ga", 0.2488, 0.9869, 0.9939], ["Ga", 0.0333, 0.7364, 0.0062], ["Ga", 0.2508, 0.5104, 0.0079], ["Ga", 0.4635, 0.2829, 0.9972], ["Ga", 0.7616, 0.9896, 0.0044], ["Ga", 0.5237, 0.7563, 0.9898], ["Ga", 0.7318, 0.534, 0.9962], ["O", 0.2408, 0.5372, 0.5109], ["Hf", 0.4285, 0.8532, 0.6717], ["Hf", 0.5033, 0.889, 0.7988], ["O", 0.5346, 0.5622, 0.8301], ["Hf", 0.6712, 0.7371, 0.5538], ["Hf", 0.6723, 0.8383, 0.8998], ["Hf", 0.981, 0.6266, 0.5895], ["O", 0.3411, 0.9765, 0.7815], ["O", 0.2887, 0.552, 0.738], ["O", 0.9864, 0.8895, 0.5592], ["O", 0.1062, 0.074, 0.9824], ["O", 0.5249, 0.8448, 0.9398], ["Si", 0.1051, 0.3804, 0.6056], ["O", 0.0375, 0.6607, 0.5334], ["O", 0.1287, 0.1613, 0.6928], ["O", 0.5366, 0.7117, 0.6797], ["Hf", 0.3201, 0.1853, 0.5823], ["Hf", 0.1303, 0.943, 0.5905], ["Si", 0.1693, 0.6976, 0.8294], ["O", 0.1584, 0.3927, 0.8158], ["O", 0.2714, 0.4109, 0.8888], ["Si", 0.5236, 0.2795, 0.7789], ["Hf", 0.3939, 0.9614, 0.9103], ["Si", 0.3565, 0.0052, 0.7329], ["O", 0.0472, 0.2643, 0.6272], ["O", 0.7968, 0.9606, 0.8668], ["Hf", 0.8949, 0.3572, 0.5248], ["Hf", 0.2889, 0.2733, 0.8399], ["Hf", 0.0216, 0.1461, 0.8428], ["O", 0.323, 0.0849, 0.9507], ["O", 0.054, 0.5922, 0.9117], ["O", 0.4309, 0.0288, 0.5644], ["O", 0.1742, 0.3306, 0.7406], ["O", 0.6735, 0.9629, 0.7983], ["O", 0.6322, 0.3637, 0.792], ["O", 0.8549, 0.3347, 0.4613], ["Hf", 0.6983, 0.4204, 0.7393], ["O", 0.3462, 0.4079, 0.9715], ["O", 0.0105, 0.2266, 0.5183], ["O", 0.531, 0.222, 0.9515], ["O", 0.1277, 0.4894, 0.6384], ["O", 0.2876, 0.8584, 0.9515], ["Hf", 0.4082, 0.5786, 0.786], ["Si", 0.0987, 0.1401, 0.645], ["O", 0.3637, 0.3652, 0.4552], ["O", 0.7991, 0.2722, 0.5651], ["O", 0.5823, 0.3399, 0.5541], ["O", 0.6368, 0.6522, 0.9814], ["O", 0.7838, 0.5622, 0.7504], ["Si", 0.8721, 0.1873, 0.7701], ["O", 0.4379, 0.9762, 0.4761], ["O", 0.1041, 0.7401, 0.6123], ["O", 0.0902, 0.2902, 0.9538], ["Si", 0.1108, 0.1329, 0.5074], ["Si", 0.545, 0.5753, 0.6916], ["Hf", 0.8526, 0.9373, 0.8016], ["O", 0.2926, 0.6862, 0.6617], ["O", 0.2182, 0.181, 0.4811], ["O", 0.0231, 0.9763, 0.8283], ["O", 0.0169, 0.4774, 0.488], ["O", 0.4411, 0.5009, 0.6648], ["O", 0.8901, 0.78, 0.784], ["O", 0.3988, 0.3389, 0.7955], ["O", 0.5152, 0.9606, 0.6358], ["Si", 0.2497, 0.7227, 0.6157], ["Hf", 0.1879, 0.7143, 0.931], ["Hf", 0.8575, 0.5787, 0.9005], ["O", 0.453, 0.7423, 0.777], ["Si", 0.669, 0.2579, 0.5848], ["O", 0.6653, 0.6468, 0.8983], ["O", 0.6387, 0.243, 0.8801], ["O", 0.0262, 0.0251, 0.6317], ["O", 0.0517, 0.612, 0.8311], ["Hf", 0.5125, 0.3291, 0.6653], ["O", 0.5717, 0.9949, 0.8841], ["O", 0.632, 0.1211, 0.5841], ["O", 0.0018, 0.4807, 0.7631], ["O", 0.4816, 0.7709, 0.5451], ["O", 0.6478, 0.4782, 0.6804], ["O", 0.0544, 0.0152, 0.4837], ["O", 0.542, 0.152, 0.8014], ["Si", 0.5594, 0.0014, 0.5902], ["O", 0.2008, 0.8668, 0.5309], ["O", 0.9995, 0.2509, 0.7856], ["O", 0.4071, 0.2111, 0.8805], ["O", 0.1717, 0.8001, 0.7956], ["O", 0.4914, 0.4156, 0.9092], ["O", 0.3278, 0.6016, 0.9277], ["O", 0.3348, 0.1472, 0.7294], ["Hf", 0.9302, 0.9163, 0.9165], ["O", 0.228, 0.0161, 0.886], ["Hf", 0.396, 0.6163, 0.5292], ["O", 0.2873, 0.9335, 0.6977], ["O", 0.0002, 0.4459, 0.576], ["O", 0.9107, 0.8578, 0.4595], ["Hf", 0.6633, 0.1022, 0.8452], ["O", 0.221, 0.3329, 0.5814], ["O", 0.1946, 0.1335, 0.8169], ["O", 0.2279, 0.1035, 0.6243], ["O", 0.7528, 0.4728, 0.5214], ["O", 0.3082, 0.3291, 0.6806], ["O", 0.7188, 0.7428, 0.4974], ["O", 0.6442, 0.1379, 0.4597], ["Hf", 0.0384, 0.8388, 0.5062], ["O", 0.1718, 0.0853, 0.5507], ["Si", 0.5207, 0.2732, 0.9054], ["Si", 0.1128, 0.5793, 0.4989], ["O", 0.172, 0.7799, 0.8721], ["Si", 0.081, 0.372, 0.7744], ["O", 0.1238, 0.2582, 0.876], ["O", 0.8533, 0.765, 0.8993], ["O", 0.5732, 0.5776, 0.5612], ["O", 0.3885, 0.8963, 0.85], ["O", 0.3036, 0.6364, 0.5816], ["Si", 0.6156, 0.4655, 0.5322], ["O", 0.819, 0.5036, 0.9509], ["O", 0.8894, 0.053, 0.7556], ["O", 0.6556, 0.3012, 0.6318], ["Hf", 0.0929, 0.4623, 0.8721], ["O", 0.3518, 0.7386, 0.4851], ["O", 0.4353, 0.2382, 0.6206], ["O", 0.2787, 0.6076, 0.8282], ["O", 0.0358, 0.8165, 0.9531], ["O", 0.4878, 0.9449, 0.7262], ["O", 0.5192, 0.5013, 0.4948], ["O", 0.9266, 0.4347, 0.8709], ["O", 0.8083, 0.2787, 0.7411], ["Hf", 0.1603, 0.1464, 0.9276], ["Hf", 0.8989, 0.6091, 0.7909], ["O", 0.5393, 0.2879, 0.7267], ["O", 0.7881, 0.9403, 0.9516], ["O", 0.1529, 0.6325, 0.9873], ["Si", 0.2385, 0.2376, 0.7106], ["O", 0.6467, 0.8995, 0.5733], ["O", 0.7762, 0.594, 0.8367], ["O", 0.1162, 0.6875, 0.4652], ["O", 0.8218, 0.6774, 0.5852], ["O", 0.6154, 0.7807, 0.8419], ["O", 0.8342, 0.1564, 0.8202], ["O", 0.2904, 0.8607, 0.6123], ["Hf", 0.2188, 0.9461, 0.8277], ["Si", 0.3625, 0.4638, 0.9234], ["Hf", 0.2685, 0.5128, 0.6821], ["O", 0.0005, 0.0785, 0.9026], ["Si", 0.6391, 0.636, 0.8489], ["Hf", 0.3773, 0.8953, 0.5218], ["O", 0.5346, 0.5412, 0.7401]]}, "structure_after_r2scan": {"lattice_angstrom": [[11.336, 0.0, 0.0], [0.0, 11.336, 0.0], [0.0, 0.0, 32.515]], "sites_fractional": [["Ga", 0.9823, 0.9751, 0.4293], ["Ga", 0.2631, 0.2495, 0.4366], ["Ga", 0.95, 0.4406, 0.4334], ["Ga", 0.2475, 0.7231, 0.436], ["Ga", 0.5288, 0.0354, 0.4369], ["Ga", 0.7375, 0.2314, 0.4315], ["Ga", 0.4742, 0.453, 0.4379], ["Ga", 0.7661, 0.7669, 0.4452], ["As", 0.1174, 0.3617, 0.3943], ["As", 0.3782, 0.1227, 0.3913], ["As", 0.1364, 0.8687, 0.3926], ["As", 0.3773, 0.6079, 0.3936], ["As", 0.6231, 0.3718, 0.3916], ["As", 0.8733, 0.116, 0.3896], ["As", 0.6279, 0.8731, 0.3977], ["As", 0.8655, 0.6162, 0.3984], ["Ga", 0.9992, 0.2451, 0.3478], ["Ga", 0.2533, 0.0004, 0.3486], ["Ga", 0.9983, 0.7423, 0.3516], ["Ga", 0.2429, 0.4933, 0.3497], ["Ga", 0.4969, 0.2491, 0.3482], ["Ga", 0.744, 0.9908, 0.3486], ["Ga", 0.5005, 0.7483, 0.3517], ["Ga", 0.7468, 0.5015, 0.3496], ["As", 0.125, 0.125, 0.3051], ["As", 0.375, 0.375, 0.3051], ["As", 0.125, 0.625, 0.3051], ["As", 0.375, 0.875, 0.3051], ["As", 0.625, 0.125, 0.3051], ["As", 0.875, 0.375, 0.3051], ["As", 0.625, 0.625, 0.3051], ["As", 0.875, 0.875, 0.3051], ["Ga", 0.0, 0.0, 0.2615], ["Ga", 0.25, 0.25, 0.2615], ["Ga", 0.0, 0.5, 0.2615], ["Ga", 0.25, 0.75, 0.2615], ["Ga", 0.5, 0.0, 0.2615], ["Ga", 0.75, 0.25, 0.2615], ["Ga", 0.5, 0.5, 0.2615], ["Ga", 0.75, 0.75, 0.2615], ["As", 0.125, 0.375, 0.2179], ["As", 0.375, 0.125, 0.2179], ["As", 0.125, 0.875, 0.2179], ["As", 0.375, 0.625, 0.2179], ["As", 0.625, 0.375, 0.2179], ["As", 0.875, 0.125, 0.2179], ["As", 0.625, 0.875, 0.2179], ["As", 0.875, 0.625, 0.2179], ["Ga", 0.0, 0.25, 0.1743], ["Ga", 0.25, 0.0, 0.1743], ["Ga", 0.0, 0.75, 0.1743], ["Ga", 0.25, 0.5, 0.1743], ["Ga", 0.5, 0.25, 0.1743], ["Ga", 0.75, 0.0, 0.1743], ["Ga", 0.5, 0.75, 0.1743], ["Ga", 0.75, 0.5, 0.1743], ["As", 0.125, 0.125, 0.1307], ["As", 0.375, 0.375, 0.1307], ["As", 0.125, 0.625, 0.1307], ["As", 0.375, 0.875, 0.1307], ["As", 0.625, 0.125, 0.1307], ["As", 0.875, 0.375, 0.1307], ["As", 0.625, 0.625, 0.1307], ["As", 0.875, 0.875, 0.1307], ["Ga", 0.9958, 0.0042, 0.0851], ["Ga", 0.2461, 0.2545, 0.0896], ["Ga", 0.9928, 0.5073, 0.0875], ["Ga", 0.2534, 0.75, 0.0869], ["Ga", 0.4995, 0.0061, 0.0875], ["Ga", 0.741, 0.2547, 0.0831], ["Ga", 0.501, 0.5039, 0.0852], ["Ga", 0.7495, 0.7534, 0.0859], ["As", 0.1235, 0.3824, 0.0469], ["As", 0.3779, 0.1429, 0.0462], ["As", 0.1304, 0.8776, 0.0446], ["As", 0.3871, 0.6397, 0.0406], ["As", 0.6192, 0.388, 0.0362], ["As", 0.8695, 0.1333, 0.0361], ["As", 0.6197, 0.8818, 0.0421], ["As", 0.8742, 0.6304, 0.0409], ["Ga", 0.023, 0.2542, 0.9992], ["Ga", 0.2424, 0.0269, 0.0077], ["Ga", 0.0272, 0.7353, 0.0017], ["Ga", 0.2483, 0.5122, 0.0068], ["Ga", 0.4609, 0.2853, 0.9966], ["Ga", 0.7592, 0.9798, 0.9968], ["Ga", 0.5226, 0.7516, 0.9915], ["Ga", 0.729, 0.5378, 0.9935], ["O", 0.2323, 0.5289, 0.5096], ["Hf", 0.4068, 0.8417, 0.671], ["Hf", 0.4763, 0.868, 0.8002], ["O", 0.497, 0.5435, 0.8302], ["Hf", 0.6626, 0.7305, 0.5536], ["Hf", 0.6538, 0.8126, 0.9008], ["Hf", 0.9708, 0.6108, 0.5893], ["O", 0.3142, 0.9557, 0.7817], ["O", 0.2576, 0.5321, 0.7369], ["O", 0.9746, 0.8792, 0.5572], ["O", 0.1047, 0.11, 0.9908], ["O", 0.5152, 0.838, 0.9422], ["Si", 0.0816, 0.367, 0.6034], ["O", 0.0293, 0.6494, 0.5333], ["O", 0.0959, 0.1507, 0.6936], ["O", 0.5089, 0.6939, 0.6792], ["Hf", 0.2981, 0.174, 0.5812], ["Hf", 0.1135, 0.9293, 0.5904], ["Si", 0.1219, 0.6809, 0.8268], ["O", 0.1262, 0.3696, 0.8252], ["O", 0.2529, 0.3735, 0.8903], ["Si", 0.4941, 0.2566, 0.7786], ["Hf", 0.3715, 0.9338, 0.9106], ["Si", 0.3286, 0.9859, 0.7331], ["O", 0.0254, 0.2528, 0.6263], ["O", 0.7665, 0.9333, 0.8647], ["Hf", 0.8804, 0.3447, 0.5231], ["Hf", 0.2618, 0.2449, 0.84], ["Hf", 0.9927, 0.1166, 0.8447], ["O", 0.297, 0.0489, 0.9539], ["O", 0.0318, 0.5606, 0.9103], ["O", 0.4124, 0.0155, 0.5644], ["O", 0.1509, 0.2985, 0.7508], ["O", 0.6465, 0.9412, 0.7957], ["O", 0.5993, 0.3446, 0.7922], ["O", 0.8468, 0.3297, 0.4589], ["Hf", 0.668, 0.397, 0.7395], ["O", 0.337, 0.3957, 0.972], ["O", 0.9943, 0.2126, 0.5159], ["O", 0.5067, 0.2009, 0.9521], ["O", 0.0982, 0.4829, 0.6341], ["O", 0.2851, 0.8102, 0.9383], ["Hf", 0.3727, 0.5643, 0.7858], ["Si", 0.0776, 0.1291, 0.6449], ["O", 0.3652, 0.3547, 0.4553], ["O", 0.7825, 0.2601, 0.5636], ["O", 0.5688, 0.3353, 0.5537], ["O", 0.6499, 0.6677, 0.9776], ["O", 0.7613, 0.5341, 0.7452], ["Si", 0.8476, 0.1692, 0.7732], ["O", 0.4307, 0.9703, 0.4747], ["O", 0.0915, 0.7314, 0.6096], ["O", 0.0589, 0.2953, 0.9451], ["Si", 0.1001, 0.1236, 0.5071], ["Si", 0.5153, 0.5577, 0.6921], ["Hf", 0.8214, 0.9132, 0.8002], ["O", 0.2687, 0.6696, 0.6611], ["O", 0.2118, 0.1787, 0.4841], ["O", 0.9827, 0.9413, 0.8391], ["O", 0.0084, 0.4675, 0.4871], ["O", 0.4123, 0.4815, 0.6652], ["O", 0.8485, 0.7601, 0.7781], ["O", 0.3681, 0.3112, 0.7956], ["O", 0.4967, 0.9528, 0.6365], ["Si", 0.236, 0.7113, 0.6149], ["Hf", 0.1715, 0.6868, 0.9254], ["Hf", 0.8365, 0.554, 0.8949], ["O", 0.4209, 0.7258, 0.7761], ["Si", 0.6521, 0.2481, 0.5835], ["O", 0.6385, 0.6222, 0.8967], ["O", 0.6168, 0.214, 0.8806], ["O", 0.0091, 0.0123, 0.6308], ["O", 0.9961, 0.6162, 0.8304], ["Hf", 0.4924, 0.313, 0.6646], ["O", 0.545, 0.9642, 0.8802], ["O", 0.609, 0.1129, 0.5823], ["O", 0.9813, 0.4622, 0.7661], ["O", 0.4741, 0.7627, 0.542], ["O", 0.6177, 0.4593, 0.6806], ["O", 0.0523, 0.0057, 0.4819], ["O", 0.5153, 0.129, 0.8006], ["Si", 0.5405, 0.9914, 0.5907], ["O", 0.1916, 0.8586, 0.5302], ["O", 0.9672, 0.2371, 0.7921], ["O", 0.3849, 0.1823, 0.8802], ["O", 0.1328, 0.7874, 0.7937], ["O", 0.4738, 0.3888, 0.9072], ["O", 0.3081, 0.572, 0.9229], ["O", 0.3045, 0.1274, 0.7291], ["Hf", 0.9215, 0.8854, 0.9049], ["O", 0.1998, 0.9946, 0.8876], ["Hf", 0.3866, 0.6088, 0.5277], ["O", 0.2613, 0.9134, 0.6976], ["O", 0.9812, 0.4305, 0.5722], ["O", 0.9041, 0.8526, 0.4582], ["Hf", 0.6359, 0.0759, 0.8446], ["O", 0.1992, 0.3215, 0.5803], ["O", 0.1568, 0.1018, 0.8163], ["O", 0.2093, 0.0975, 0.6253], ["O", 0.7421, 0.4629, 0.5194], ["O", 0.2664, 0.316, 0.6828], ["O", 0.7136, 0.7382, 0.4975], ["O", 0.6381, 0.1348, 0.4582], ["Hf", 0.0315, 0.8286, 0.505], ["O", 0.1533, 0.0748, 0.5513], ["Si", 0.4981, 0.2455, 0.9049], ["Si", 0.1029, 0.5701, 0.4983], ["O", 0.1328, 0.764, 0.8695], ["Si", 0.0555, 0.3542, 0.7819], ["O", 0.1067, 0.2153, 0.8774], ["O", 0.8318, 0.7366, 0.8953], ["O", 0.5669, 0.5712, 0.561], ["O", 0.3576, 0.8712, 0.8497], ["O", 0.2959, 0.6299, 0.5807], ["Si", 0.6059, 0.4594, 0.5316], ["O", 0.8051, 0.4884, 0.9479], ["O", 0.8794, 0.036, 0.7594], ["O", 0.6358, 0.287, 0.6312], ["Hf", 0.0611, 0.3986, 0.8905], ["O", 0.341, 0.7303, 0.4833], ["O", 0.4105, 0.233, 0.6197], ["O", 0.2342, 0.594, 0.8236], ["O", 0.0238, 0.8024, 0.948], ["O", 0.4617, 0.9309, 0.7255], ["O", 0.5109, 0.4977, 0.4941], ["O", 0.9013, 0.4009, 0.8706], ["O", 0.7792, 0.2551, 0.7435], ["Hf", 0.1353, 0.1158, 0.929], ["Hf", 0.8659, 0.5905, 0.7883], ["O", 0.5104, 0.2666, 0.7264], ["O", 0.7815, 0.9164, 0.9461], ["O", 0.1422, 0.6239, 0.9852], ["Si", 0.2059, 0.2217, 0.714], ["O", 0.6309, 0.8901, 0.5749], ["O", 0.7414, 0.567, 0.8331], ["O", 0.1059, 0.6781, 0.4642], ["O", 0.8137, 0.6664, 0.5843], ["O", 0.5877, 0.7575, 0.8411], ["O", 0.805, 0.1319, 0.8221], ["O", 0.2775, 0.8493, 0.614], ["Hf", 0.1928, 0.9205, 0.8285], ["Si", 0.3457, 0.4366, 0.9217], ["Hf", 0.2395, 0.4979, 0.6808], ["O", 0.9734, 0.0611, 0.9081], ["Si", 0.607, 0.6132, 0.8478], ["Hf", 0.3682, 0.8863, 0.5194], ["O", 0.504, 0.5239, 0.7405]]}, "definitions": "The barrier for holes is the channel's valence edge less the insulator's, and that for electrons is the insulator's conduction edge less the channel's. By our own rule, the glass's valence edge passes over one filled level for every 20 anions, which in oxides usually puts it 0.2 to 0.7 eV under the highest, and with nitrogen can put it further. Its conduction edge passes over up to as many empty levels that are spread over fewer than ten atoms.", "run_times": ["r²SCAN and HSE06 on the channel's crystal in our DFT code (8 atoms): 46 s on 16 vCPUs (Intel Xeon).", "melt, quench and vibrations of the glass with PET-MAD, 6 runs (105 atoms): 1,187 to 1,259 s each on 4 vCPUs (Intel Xeon).", "r²SCAN relaxation of the glass in our DFT code, 6 runs (105 atoms): 178 to 429 s each on 16 vCPUs (AMD EPYC, Intel Xeon).", "levels of the glass in our DFT code, once with HSE06 and twice with dielectric-dependent PBE0, 6 runs (105 atoms): 356 to 573 s each on 16 vCPUs (AMD EPYC, Intel Xeon).", "melt and quench of the insulator on the channel with PET-MAD, 10 runs (235 atoms): 519 to 1,441 s each on 16 vCPUs (AMD EPYC, Intel Xeon).", "r²SCAN relaxation of the stack in our DFT code, 10 runs (235 atoms): 245 to 468 s each on 16 vCPUs (AMD EPYC, Intel Xeon)."]}